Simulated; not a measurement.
{"formula": "Pd3PtSn", "space_group": "Pnma", "property": "Mössbauer parameters", "of": {"nucleus": "119Sn"}, "method": {"name": "r²SCAN", "program": "dft", "known_error": "In our tests its isomer shifts missed 27 measured ones by 0.12 mm/s on average, and its splittings were typically a quarter off, and too large for tin(II)."}, "notes": ["The parameters are for atoms at rest. Velocities are for the γ ray of 23.87 keV. The splitting has the sign of eQVzz, for the excited level's tabulated quadrupole moment Q of −132 mb (Stone, IAEA, INDC(NDS)-0833, 2021).", "The isomer shift is against CaSnO₃ or SnO₂, from the density at the nucleus by a straight line that is fitted to the measured shifts of 27 sites. How well it ranks similar crystals hasn't been tested.", "Spin–orbit coupling is left out, which can move the gradients at and beside Pt and Sn. In our tests it moved some heavy elements' by next to nothing, and Bi's in Bi₂Se₃ by over half."], "values": {"sites": {"Sn": {"isomer_shift_mm_per_s": 1.48, "quadrupole_splitting_mm_per_s": -0.15, "Vzz_1e21_V_per_m2": 1.62, "asymmetry": 0.79, "Vzz_axis": "towards a neighbouring Pd"}}}, "structure": {"cell": {"a": 5.633, "b": 4.026, "c": 13.973}, "sites": [["Pd", "4c", 0.1225, 0.25, 0.151], ["Pd", "4c", 0.1287, 0.25, 0.5522], ["Pd", "4c", 0.1321, 0.25, 0.7514], ["Pt", "4c", 0.1258, 0.25, 0.9509], ["Sn", "4c", 0.1246, 0.25, 0.3531]], "relaxed_in": "r²SCAN", "starting_structure": "a calculated one from the Alexandria database"}, "ground_state": {"method": "r²SCAN", "program": "dft", "energy_above_hull_meV_per_atom": 15, "magnetic_order": "none"}, "notes_on_the_results": {"notes": ["By Löwdin's projections, Sn's valence shell holds 1.36 s and 2.55 p electrons, of which the p orbital along the axis of Vzz holds 0.84 electrons, and the two across it 0.86 each on average. These counts move charge from anions to cations, so they compare only between sites with like neighbours, and to about 0.03 electron. In our tests an imbalance of under 0.2 electron followed the gradient poorly. In a few test crystals an s electron was worth about +3.6 mm/s of shift, and a p electron −0.4."]}, "run_times": {"this_property": ["r²SCAN single point with electric field gradients, 2 runs (20 atoms): 30 s (288 k-points) and 61 s (648 k-points) on 16 vCPUs (Intel Xeon).", "r²SCAN single point (20 atoms, 288 k-points): 88 s on 16 vCPUs (Intel Xeon).", "Together these used 48 vCPU-minutes."]}}